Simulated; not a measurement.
{"formula": "MoTe2", "space_group": "P6_3/mmc", "property": "a dopant's or impurity's charge states, levels and formation energy", "of": {"defect": "interstitial C"}, "series": ["Guests between the atoms in MoTe2 (P6_3/mmc)", "C between the atoms in different crystals"], "results": {"r²SCAN+rVV10": {"method": {"name": "r²SCAN+rVV10 supercell at one k-point, searched from several starting structures in PBEsol, corrected for its size, and set against HSE06's band edges, with the energies of the states that are stable or nearly so from a larger supercell of 114 atoms at four k-points", "program": "VASP 6.6.1 for the supercells and the alignment of the band edges, and our DFT code for the host's permittivities, gap in HSE06 and competing phases, with our own scripts for the search, the relaxations and the size correction", "known_error": "As it's run here, against 10 measured levels of interstitials (all in Si or Ge), this method was 0.08 eV off on average, or 7% of the gap (18% at worst), where guessing mid-gap is 27% off. Any that it didn't find in the gap (2) count as at its edge. That passed our mark. The tests of the method as it's run here weren't blind: the calculation, and our rules for which values count, were refined after results on those cases had been seen, though nothing was fitted to them. Formation energies were checked only for 8 interstitial 3d metals in Si, and were 0.43 eV (16%) from measured ones on average, and mostly too low.", "formation_energies": "They are VASP's, all shifted by under 0.01 eV, which is our DFT code's difference from it on single points at a charge of 0, each with its own elements. That is because VASP's PAW files here are lighter."}, "values": {"host_band_gap_in_HSE06_eV": 1.19, "stable_charges": [2, 0], "further_charges_may_be_stable": true, "transition_levels": [{"charges": "+2/0", "above_valence_band_eV": 0.37, "below_conduction_band_eV": 0.82}], "formation_energy_with_fermi_level_at_valence_band_top_eV": {"+2": 1.94, "+1": 2.32, "0": 2.69, "-1": 4.0, "-2": 5.1}, "formation_energy_with_fermi_level_in_mid_gap_eV": 2.69, "growth_for_these_energies": {"favours_the_defect": "most", "chemical_potentials_from_elements_at_0_K_eV": {"C": 0.0}, "in_equilibrium_with": ["elemental C"]}}, "bader_charges": {"method": "Bader's partition of r²SCAN+rVV10's density in our DFT code, on VASP's structures and spins, in units of e. They are usually much smaller than formal charges.", "by_the_cell's_charge": {"+2": {"guest": -0.98, "nearest_neighbours": [{"element": "Mo", "count": 3, "mean_charge": 0.83, "in_the_perfect_crystal": 0.68}]}, "0": {"guest": -0.91, "nearest_neighbours": [{"element": "Mo", "count": 3, "mean_charge": 0.82, "in_the_perfect_crystal": 0.68}]}}}, "second_code": {"method": "Our DFT code repeated the stable states in r²SCAN+rVV10 as single points on VASP's structures and spins, with its own PAW files and its own energies of the elements. It then searched each for a lower electronic state, with the spin free and the atoms held. The structures, the band edges, any change in a larger supercell and any hydrogen-like estimate are taken from the first calculation, so those aren't checked.", "levels_above_valence_band": {"(+2/0)": {"VASP_eV": 0.37, "dft_eV": 0.38, "difference_as_percent_of_the_gap": 0.5}}, "formation_energy_from_the_elements_in_mid_gap": {"VASP_eV": 2.69, "dft_eV": 2.69, "difference_as_percent": 0.1}, "search_by_charge": {"+2": "It found no state more than 0.05 eV lower.", "0": "It found no state more than 0.05 eV lower."}}, "g0w0": {"method": "Our DFT code ran G₀W₀ from r²SCAN, without spin–orbit coupling, on the host's own cell, with a k-mesh of 5×5×2, and on the defect's closed shells, with the supercell's 54 sites and one k-point. A closed shell's quasiparticle gives the level with the atoms held, and our own code corrects that for the cell's size, taking its charge as a point. It also adds the change that treating the layers as dielectric slabs makes to r²SCAN+rVV10's level in that cell. VASP's energy of the relaxation that follows is added where an electron leaves, and subtracted where one arrives. A level that takes several electrons at once is the mean of its steps. These levels weren't converged in the cell's size or checked against measurements, and a d or f level can depend strongly on the functional from which G₀W₀ starts.", "host's_gap_eV": 1.09, "levels": {"(+2/0)": {"r²SCAN+rVV10's_level_as_percent_of_HSE06's_gap": 31, "G₀W₀'s_level_above_its_valence_band_eV": 0.24, "as_percent_of_its_gap": 22, "steps": [{"from_charge": 2, "to_charge": 1, "G₀W₀'s_level_with_the_atoms_held_eV": 0.46, "r²SCAN+rVV10's_relaxation_energy_eV": 0.18, "change_in_a_larger_supercell_eV": -0.03}, {"from_charge": 0, "to_charge": 1, "G₀W₀'s_level_with_the_atoms_held_eV": 0.07, "r²SCAN+rVV10's_relaxation_energy_eV": 0.22, "change_in_a_larger_supercell_eV": -0.06}]}}}}, "HSE06": {"method": {"name": "HSE06 supercell at one k-point, with the atoms relaxed from where r²SCAN+rVV10 left them after a search in PBEsol, and corrected for its size, with r²SCAN+rVV10's changes of energy in a larger supercell of 114 atoms at four k-points", "program": "Our DFT code, after the semilocal runs in VASP 6.6.1, with our own scripts for the search, the relaxations and the size correction", "known_error": "As it's run here, against 9 measured levels of interstitials (all in Si or Ge), this method was 0.13 eV off on average, or 12% of the gap (28% at worst), where guessing mid-gap is 26% off. Any that it didn't find in the gap (2) count as at its edge. That missed our pass mark, since it lacked over a fifth of the levels. It gave no value for 1 more. The tests of the method as it's run here weren't blind: the calculation, and our rules for which values count, were refined after results on those cases had been seen, though nothing was fitted to them."}, "values": {"host_band_gap_eV": 1.21, "stable_charges": [2, 0, -2], "further_charges_may_be_stable": true, "transition_levels": [{"charges": "+2/0", "above_valence_band_eV": 0.26, "below_conduction_band_eV": 0.95}, {"charges": "0/-2", "above_valence_band_eV": 1.16, "below_conduction_band_eV": 0.05}]}}, "DD-RSH-CAM": {"method": {"name": "DD-RSH-CAM supercell at one k-point, with the atoms relaxed from where r²SCAN+rVV10 left them after a search in PBEsol, and corrected for its size, with r²SCAN+rVV10's changes of energy in a larger supercell of 114 atoms at four k-points", "program": "Our DFT code, after the semilocal runs in VASP 6.6.1, with our own scripts for the search, the relaxations and the size correction", "known_error": "As it's run here, against 9 measured levels of interstitials (all in Si or Ge), this method was 0.23 eV off on average, or 20% of the gap (54% at worst), and mostly too high, where guessing mid-gap is 26% off. Any that it didn't find in the gap (2) count as at its edge. That missed our pass mark, since it lacked over a fifth of the levels. It gave no value for 1 more. The tests of the method as it's run here weren't blind: the calculation, and our rules for which values count, were refined after results on those cases had been seen, though nothing was fitted to them."}, "values": {"host_band_gap_eV": 1.14, "stable_charges": [2, 1, 0, -2], "transition_levels": [{"charges": "+2/+1", "above_valence_band_eV": 0.26, "below_conduction_band_eV": 0.88}, {"charges": "+1/0", "above_valence_band_eV": 0.3, "below_conduction_band_eV": 0.84}, {"charges": "0/-2", "above_valence_band_eV": 1.11, "below_conduction_band_eV": 0.03}]}}}, "formation_energy_from_the_elements_in_mid_gap": {"about": "The guest comes from its element at 0 K, and any atom that it replaces returns to its own, so no compound limits their chemical potentials. The Fermi level is in the middle of HSE06's gap, and each method has its own lowest charge there. The elements have r²SCAN's structures and magnetic orders in each method, but for weak moments and moves worth under 0.05 eV, and any change that r²SCAN found in a larger supercell is added in each. Unless it's noted otherwise, the r²SCAN and rev-vdW-DF2 values are VASP's, shifted by our DFT code's difference from it on single points in r²SCAN. The HSE06 value comes from the same code and supercells as its levels, with no dispersion forces. The rev-vdW-DF2 value comes from single points in VASP on r²SCAN's structures and spins, at each charge within 0.5 eV of the lowest in r²SCAN. HSE06's and rev-vdW-DF2's formation energies haven't been checked against measurements.", "r²SCAN+rVV10": {"program": "VASP, shifted towards our DFT code", "charge": 0, "energy_eV": 2.69}, "HSE06": {"program": "our DFT code", "charge": 0, "energy_eV": 2.71, "by_charge_with_fermi_level_at_valence_band_top_eV": {"+2": 2.19, "0": 2.71, "−2": 5.03}}, "rev-vdW-DF2": {"program": "VASP, shifted towards our DFT code", "charge": 0, "energy_eV": 2.41}, "agreement": {"on_the_sign": "they agree", "spread_eV": 0.3, "spread_as_percent_of_the_mean_size": 12}}, "explaining_quantities": {"about": "These are for the first supercell, and the charges that came out stable, except those whose energy is only an estimate. Each functional relaxes from the last one's structure, and stops once it's predicted to gain under 8 meV more (16 in r²SCAN, after its first step), so distances may be a few hundredths of an Å off its own minimum, or still the last one's. One k-point can split bonds that should be equal, by as much as 6% for a soft centre in a narrow gap, and so a splitting of that size doesn't show a real distortion. A guest's move off its site may be false too. Orbitals are Kohn–Sham ones at the supercell's one k-point, which misses the band edges, and count from that functional's own valence-band top with no correction for the cell's charge, so they aren't transition levels. The nearest atoms needn't all be bonded.", "host_band_edges_on_r²SCAN+rVV10's_structure_with_the_mean_potentials_aligned": {"r²SCAN+rVV10": {"valence_band_top_eV": 0.0, "conduction_band_bottom_eV": 0.86}, "HSE06": {"valence_band_top_eV": -0.25, "conduction_band_bottom_eV": 0.94}}, "host_static_permittivity_in_r²SCAN_principal_values": [8.9, 20.4, 20.4], "r²SCAN+rVV10": {"moments_and_shares": "within VASP's atomic spheres", "by_charge": {"+2": {"no_atom_moved_in_this_functional": true, "nearest_atoms_Å": {"Mo": [2.01, 2.12, 2.22], "Te": [2.47, 2.49]}, "largest_move_of_a_host_atom_Å": 0.32, "the_cell's_moment_μB": 0, "highest_filled_orbital": {"eV": -0.2, "percent_on_the_guest": 0}, "lowest_empty_orbital": {"eV": 0.33, "percent_on_the_guest": 4}}, "0": {"no_atom_moved_in_this_functional": true, "nearest_atoms_Å": {"Mo": [2.15, 2.16, 2.16], "Te": [2.73]}, "largest_move_of_a_host_atom_Å": 0.12, "the_cell's_moment_μB": 0, "highest_filled_orbital": {"eV": 0.04, "percent_on_the_guest": 4}, "lowest_empty_orbital": {"eV": 1.07, "percent_on_the_guest": 0}}}}, "HSE06": {"moments_and_shares": "Hirshfeld's and Voronoi's, in our DFT code", "by_charge": {"+2": {"nearest_atoms_Å": {"Mo": [2.01, 2.12, 2.22], "Te": [2.47, 2.48]}, "largest_move_of_a_host_atom_Å": 0.32, "the_cell's_moment_μB": 0, "highest_filled_orbital": {"eV": -0.21, "percent_on_the_guest": 0}, "lowest_empty_orbital": {"eV": 0.61, "percent_on_the_guest": 6}}, "0": {"no_atom_moved_in_this_functional": true, "nearest_atoms_Å": {"Mo": [2.15, 2.16, 2.16], "Te": [2.72]}, "largest_move_of_a_host_atom_Å": 0.12, "the_cell's_moment_μB": 0, "highest_filled_orbital": {"eV": -0.04, "percent_on_the_guest": 6}, "lowest_empty_orbital": {"eV": 1.43, "percent_on_the_guest": 1}}, "-2": {"nearest_atoms_Å": {"Mo": [2.05, 2.06, 2.06], "Te": [2.07]}, "largest_move_of_a_host_atom_Å": 0.98, "the_cell's_moment_μB": 0, "highest_filled_orbital": {"eV": 0.68, "percent_on_the_guest": 2}, "lowest_empty_orbital": {"eV": 1.47, "percent_on_the_guest": 0}}}}, "DD-RSH-CAM": {"moments_and_shares": "Hirshfeld's and Voronoi's, in our DFT code", "by_charge": {"+2": {"nearest_atoms_Å": {"Mo": [2.01, 2.12, 2.22], "Te": [2.47, 2.48]}, "largest_move_of_a_host_atom_Å": 0.32, "the_cell's_moment_μB": 0, "highest_filled_orbital": {"eV": -0.19, "percent_on_the_guest": 0}, "lowest_empty_orbital": {"eV": 0.62, "percent_on_the_guest": 6}}, "+1": {"no_atom_moved_in_this_functional": true, "nearest_atoms_Å": {"Mo": [2.06, 2.15, 2.19], "Te": [2.59]}, "largest_move_of_a_host_atom_Å": 0.25, "the_cell's_moment_μB": 1, "moment_on_the_guest_μB": 0.07, "highest_filled_orbital": {"eV": -0.09, "percent_on_the_guest": 6}, "lowest_empty_orbital": {"eV": 0.78, "percent_on_the_guest": 9}}, "0": {"no_atom_moved_in_this_functional": true, "nearest_atoms_Å": {"Mo": [2.15, 2.16, 2.16], "Te": [2.72]}, "largest_move_of_a_host_atom_Å": 0.12, "the_cell's_moment_μB": 0, "highest_filled_orbital": {"eV": 0.0, "percent_on_the_guest": 6}, "lowest_empty_orbital": {"eV": 1.37, "percent_on_the_guest": 1}}, "-2": {"nearest_atoms_Å": {"Mo": [2.04, 2.05, 2.05], "Te": [2.09]}, "largest_move_of_a_host_atom_Å": 0.98, "the_cell's_moment_μB": 0, "highest_filled_orbital": {"eV": 0.63, "percent_on_the_guest": 2}, "lowest_empty_orbital": {"eV": 1.42, "percent_on_the_guest": 0}}}}}, "structure": {"host": {"relaxed_in": "r²SCAN+rVV10", "relaxed_by": "our DFT code", "cell": {"a": 3.542, "c": 14.181}, "sites": [["Mo", "2c", "1/3", "2/3", 0.25], ["Te", "4f", "1/3", "2/3", 0.6235]], "starting_structure": "a measured one from the Crystallography Open Database"}, "defect_in_r²SCAN+rVV10": {"supercell_vectors_Å": [[10.627, 0.0, 0.0], [5.313, 9.203, 0.0], [0.0, 0.0, 14.181]], "the_16_nearest_atoms_from_the_guest_by_charge_Å": {"+2": [["Mo", -0.11, -2.01, 0.0], ["Mo", 1.52, 1.48, 0.0], ["Mo", -1.67, 1.45, 0.0], ["Te", 1.59, -0.7, -1.76], ["Te", 1.61, -0.71, 1.77], ["Te", -1.83, -0.7, 1.79], ["Te", -1.85, -0.72, -1.79], ["Te", -0.1, 2.53, -1.92], ["Te", -0.11, 2.53, 1.92], ["Mo", 3.44, -1.66, 0.0], ["Mo", -3.64, -1.65, 0.01], ["Te", -0.12, -3.89, 1.92], ["Te", -0.12, -3.89, -1.91], ["Mo", -0.1, 4.47, 0.0], ["Te", 3.39, 2.37, -1.81], ["Te", 3.4, 2.37, 1.81]], "0": [["Mo", 1.87, 1.07, 0.0], ["Mo", -1.88, 1.07, 0.0], ["Mo", -0.01, -2.16, -0.01], ["Te", -0.01, 2.08, 1.77], ["Te", -0.01, 2.08, -1.77], ["Te", 1.79, -1.06, 1.78], ["Te", 1.79, -1.06, -1.78], ["Te", -1.8, -1.04, 1.79], ["Te", -1.8, -1.04, -1.79], ["Mo", -3.54, -2.05, 0.0], ["Mo", 3.56, -2.06, 0.0], ["Mo", 0.0, 4.13, 0.0], ["Te", 3.55, 2.05, -1.86], ["Te", 3.55, 2.05, 1.86], ["Te", -3.58, 2.05, -1.85], ["Te", -3.58, 2.06, 1.84]]}}}, "notes": {"on all the methods": ["Charges from +4 to −2 were calculated, in a supercell of 54 atoms whose images lie 10.6 Å apart. There, at one mean-value k-point, away from Γ, VASP relaxed 108 defect structures with PBEsol, and then, with r²SCAN+rVV10, the best at each charge that the defect held. A relaxation stops, often at its first step in the second functional, once it is predicted to gain under 4 meV more in the first or 8 meV in the second (16 after its first step), and that gain is counted. One that runs out of steps may have up to 50 meV left. The size correction (after Kumagai and Oba) uses a static permittivity of 9 to 20 by axis. That correction takes the crystal as uniform, and served for the search's comparisons of sites, structures and spins in PBEsol and r²SCAN+rVV10, and for relaxation energies. For the formation energies and levels it was then replaced, in each functional and supercell, by a like correction for a Gaussian charge in a stack of dielectric slabs, one for each layer, with 0.5 Å of vacuum between them and the same overall permittivities. That includes a dipole across the nearest gap between layers, whose size was matched to the far atoms' potentials. None of the tests against measurements used the slabs. Of the structures in PBEsol, 60 began from random places, at charges of +2, +1, 0, −1 and −2. Where PBEsol left other forms near the best there, the lowest few were relaxed in r²SCAN+rVV10 too. Last, five in PBEsol began from the best structure of a nearby charge. That stage, with its finds carried to nearby charges, lowered the first supercell's own state by 0.06 eV at −1.", "Only its likeliest places and some random ones were calculated, so a lower one may have been missed.", "A guest that takes a host atom's site, and leaves that atom between the others, can count as this defect too, but the search often misses such forms. The values aren't compared with those of the two as separate defects, which may cost less.", "Only the nearest neighbours are listed, so longer bonds may be left out.", "Every value leaves out spin–orbit coupling, which in r²SCAN+rVV10 hardly changes the host's gap.", "The host was relaxed with its symmetry kept. On a coarser k-mesh that both codes took, VASP's gap with the supercell's PAW files differs from our DFT code's in HSE06 by −0.004 eV (−0.3%), and in DD-RSH-CAM by +0.008 eV (+0.7%).", "DD-RSH-CAM's share of exact exchange comes from the electronic permittivity in r²SCAN, and wasn't made self-consistent. Fitted to the screening in the random-phase approximation on r²SCAN's bands, its inverse range is 1.32 Å⁻¹.", "The search can still miss a lower structure. In 91 settled defects of a random sample, twelve further random starting structures at each charge that they held lowered the least energy at some Fermi level by over 0.1 eV in 11, in r²SCAN's first supercell. The median of those falls was 0.4 eV (17% of the gap), and the largest 1.9 eV. Counting unstable charges too, 27 of 424 states fell by over 0.1 eV. This record's values include no such further random structures.", "At a charge of −1, the stage with random starts replaced the search's earlier state, for a gain of under 0.5 eV. That earlier state didn't go on to any larger supercell or hybrid, where it could be the lower. ", "To scale any error here, 0.1 eV is 8.4% of this crystal's gap in HSE06. The tests and other runs of ours that the methods' notes cite mostly used earlier builds of the programs."], "on r²SCAN+rVV10": ["Aligned by the mean electrostatic potential, HSE06's valence-band top lies 0.25 eV below r²SCAN+rVV10's, and its conduction-band bottom 0.08 eV above r²SCAN+rVV10's, whose gap is 0.86 eV with the supercell's settings. Unless it is said below, a deep level stays put while those edges move, so its depth changes by that edge's shift.", "With r²SCAN+rVV10, VASP also relaxed the states that are stable or nearly so in a larger supercell, of 114 atoms whose images lie 15.4 Å apart, and corrected them likewise. That changed their energies by +0.04 eV at +2, +0.01 eV at +1, −0.05 eV at 0 and −0.05 eV at −1. In that cell they and the perfect crystal were last relaxed with four k-points in place of one, which by itself changed their energies by up to 0.02 eV. One more state was run in that cell, but at a charge of −2, a carrier that was held in the first cell didn't stay localised there by our test, which can be too strict, so its energy is less sure. The results include those changes, while the structures and the relaxation that follows a capture are the first cell's. Any other charge takes the change of the nearest one that was repeated. Counting from the valence-band top, the first cell alone gave (+2/+1) at 0.41 eV; (+1/0) at 0.43 eV.", "The level (+2/0) takes more than one electron at once, but there the charge +1 lies 0.01 eV higher, so near that a negative U isn't shown. No negative state was found to be stable in the gap (though the crossing (0/−2) lies only 0.02 eV inside the conduction band).", "At a charge of +2, it has 3 Mo at 2.01 to 2.22 Å. At a charge of 0, it has 3 Mo at 2.16 Å.", "At a charge of −2 it or the atoms near it can rearrange, but the best such structure that was found misses being stable by 0.03 eV where it comes nearest: it has 3 Mo at 2.06 Å and 1 Te at 2.09 Å, and one Te atom has moved 1.0 Å away from it, and two Te have formed a bond of 3.19 Å.", "At a charge of +2 the defect can capture an electron from the conduction-band bottom, which frees 0.81 eV. The atoms then move, by 3.0 amu^½ Å in mass-weighted distance, and give 0.18 eV to phonons, so the emission peaks at 0.63 eV. By the forces that set off that motion, the phonons' mean energy is 33 meV, and so the Huang–Rhys factor is 5.4. That makes the band 0.18 eV wide at half its height in the cold, and 0.24 eV at 300 K. The two states' parabolas cross 0.55 eV up, which is the classical barrier to capture without light. Any error in HSE06's gap passes into these energies. This capture is at the level (+2/+1), 0.38 eV above the valence-band top and 0.81 eV below the conduction-band bottom. That isn't among the levels above, since the state at a charge of +1 misses being stable by 0.01 eV where it comes nearest. In that state, with one unpaired electron and 53% of the atoms' spin on three Mo, it has 3 Mo at 2.06 to 2.19 Å. Stiff modes rule the phonons' mean energy, so the Huang–Rhys factor is a lower bound. In our tests of an earlier version of this method in GaN, emission peaks were 0.15 to 0.9 eV too low, or 4 to 26% of its gap.", "Each layer's mean position in its plane was held, since in a supercell one defect can make whole layers slide, as it couldn't in a large crystal.", "The chemical potentials rest on energies at 0 K in r²SCAN+rVV10, by our DFT code, of the elements, the host and any competing phases, each relaxed within its symmetry and searched for lower magnetic states in small cells. Those phases were picked from lists of known and predicted crystals by earlier calculations and learned potentials' estimates, so one may have been missed. Unmeasured cells that seem to be only the host with a little of the guest weren't counted."], "on HSE06": ["Our DFT code then relaxed the perfect cell and five of the defect's structures in HSE06, on the same lattice but without dispersion forces. The perfect cell's atoms moved by up to 0.02 Å, which gained 0.15 eV, and the defect's structures were given the same moves beforehand. The valence-band top and the gap of 1.21 eV are HSE06's by our DFT code for the crystal's own cell, whose atoms were relaxed likewise, but on a k-mesh and with its symmetry kept. That widened the gap by 0.02 eV.", "At each structure's end our DFT code searched for a lower electronic state, with the net spin free. The atoms were held in that search, so it can miss a state that is lower only once they have moved. At a charge of −2 the state that counts is that search's, with opposed moments and no net spin, and lies 0.05 eV below the state with no net spin from which the search began, which is part of its gain on relaxing.", "With r²SCAN+rVV10, VASP also relaxed the states that are stable or nearly so in a larger supercell, of 114 atoms whose images lie 15.4 Å apart, and corrected them likewise. That changed their energies by +0.04 eV at +2, +0.01 eV at +1, −0.05 eV at 0 and −0.05 eV at −1. In that cell they and the perfect crystal were last relaxed with four k-points in place of one, which by itself changed their energies by up to 0.02 eV. One more state was run in that cell, but at a charge of −2, a carrier that was held in the first cell didn't stay localised there by our test, which can be too strict, so its energy is less sure. HSE06 wasn't run in that cell, and its energies at those charges are given the same changes. Any other charge takes the change of the nearest one that was repeated.", "As the Fermi level rises through the gap, the defect's charge goes from +2 to 0, then −2. (+2/0) lies 0.26 eV above the valence-band top and 0.95 eV below the conduction-band bottom. It takes more than one electron at once, but there the charge +1 lies 0.01 eV higher, so near that a negative U isn't shown. (0/−2) lies 1.16 eV above the valence-band top and 0.05 eV below the conduction-band bottom. It takes more than one electron at once (negative U), and there the charge −1 lies 0.24 eV higher.", "Counting from the valence-band top, the study from r²SCAN+rVV10's energies, in HSE06's gap of 1.19 eV on r²SCAN's structure, has (+2/0) at 0.37 eV.", "At a charge of +2, it has 3 Mo at 2.01 to 2.22 Å. At a charge of 0, it has 3 Mo at 2.16 Å. At a charge of −2, it has 3 Mo at 2.06 Å and 1 Te at 2.07 Å, and one Te atom has moved 1.0 Å away from it, and two Te have formed a bond of 3.21 Å.", "The defect's own relaxation in HSE06 gained 0.01 eV at +2, 0.00 eV at +1, 0.00 eV at 0, 0.01 eV at −1 and 0.06 eV at −2.", "The following capture's numbers are only for information, and aren't settled, since one of its two states isn't counted as stable. At a charge of −2 the defect can capture a hole from the valence-band top, which frees 0.92 eV. The atoms then move, by 1.9 amu^½ Å in mass-weighted distance, and give 0.08 eV to phonons, so the emission peaks at 0.84 eV. They relax too little within the cell for the phonons' energy to be told from noise, but by a classical estimate the band is 0.15 eV wide at half its height at 300 K. As it came, that energy is 21 meV, for a Huang–Rhys factor of 3.7, which is only for information. The two states' parabolas cross 2.3 eV up, which is the classical barrier to capture without light. Any error in HSE06's gap passes into these energies. This capture is at the level (−1/−2), 0.92 eV above the valence-band top and 0.29 eV below the conduction-band bottom. That isn't among the levels above, since the state at a charge of −1 misses being stable by 0.24 eV where it comes nearest. In that state, with one unpaired electron and 48% of the atoms' spin on two Mo, it has 3 Mo at 2.07 Å and 1 Te at 2.07 Å, and one Te atom has moved 1.0 Å away from it, and two Te have formed a bond of 3.21 Å.", "Each layer's mean position in its plane was held, since in a supercell one defect can make whole layers slide, as it couldn't in a large crystal. That near the valence-band top, and at so high a charge, (+2/0) may not lie in the gap at all, given the error of the correction for the cell's size. That near the conduction-band bottom, and at so high a charge, (0/−2) may not lie in the gap at all, given the error of the correction for the cell's size."], "on DD-RSH-CAM": ["Our DFT code then relaxed the perfect cell and five of the defect's structures in DD-RSH-CAM, on the same lattice but without dispersion forces. The perfect cell's atoms moved by up to 0.02 Å, which gained 0.10 eV, and the defect's structures were given the same moves beforehand. The valence-band top and the gap of 1.14 eV are DD-RSH-CAM's by our DFT code for the crystal's own cell, whose atoms were relaxed likewise, but on a k-mesh and with its symmetry kept. That widened the gap by 0.01 eV. DD-RSH-CAM's share of exact exchange falls from 100% at short range to 6% at long range, which is the inverse of the crystal's electronic permittivity, and is half way between at 0.4 Å. Where a band edge is made of d levels whose shell isn't full, DD-RSH-CAM's gap can be far too wide: by 1 to 3 eV in the monoxides from MnO to NiO (Liu et al., 2020, J. Phys.: Condens. Matter 32, 015502). In our tests it is 0.7 eV too wide in TiO₂, whose shell is empty, and in LiCoO₂, whose cobalt has no moment, it is 6.5 eV where HSE06 gives 4.2.", "At each structure's end our DFT code searched for a lower electronic state, with the net spin free. The atoms were held in that search, so it can miss a state that is lower only once they have moved. At a charge of −2 the state that counts is that search's, with opposed moments and no net spin, and lies 0.08 eV below the state with no net spin from which the search began, which is part of its gain on relaxing.", "With r²SCAN+rVV10, VASP also relaxed the states that are stable or nearly so in a larger supercell, of 114 atoms whose images lie 15.4 Å apart, and corrected them likewise. That changed their energies by +0.04 eV at +2, +0.01 eV at +1, −0.05 eV at 0 and −0.05 eV at −1. In that cell they and the perfect crystal were last relaxed with four k-points in place of one, which by itself changed their energies by up to 0.02 eV. One more state was run in that cell, but at a charge of −2, a carrier that was held in the first cell didn't stay localised there by our test, which can be too strict, so its energy is less sure. DD-RSH-CAM wasn't run in that cell, and its energies at those charges are given the same changes. Any other charge takes the change of the nearest one that was repeated.", "As the Fermi level rises through the gap, the defect's charge goes from +2 to +1, then 0, then −2. (+2/+1) lies 0.26 eV above the valence-band top and 0.88 eV below the conduction-band bottom. (+1/0) lies 0.30 eV above the valence-band top and 0.84 eV below the conduction-band bottom. (0/−2) lies 1.11 eV above the valence-band top and 0.03 eV below the conduction-band bottom. It takes more than one electron at once (negative U), and there the charge −1 lies 0.23 eV higher.", "Counting from the valence-band top, the study from r²SCAN+rVV10's energies, in HSE06's gap of 1.2 eV, has (+2/0) at 0.37 eV. That puts (+2/0) 0.81 eV below HSE06's conduction-band bottom.", "At a charge of +2, it has 3 Mo at 2.01 to 2.22 Å. At a charge of +1, with one unpaired electron and 68% of the atoms' spin on five Mo, it has 3 Mo at 2.06 to 2.19 Å. At a charge of 0, it has 3 Mo at 2.16 Å. At a charge of −2, it has 3 Mo at 2.05 Å and 1 Te at 2.09 Å, and one Te atom has moved 1.0 Å away from it, and two Te have formed a bond of 3.20 Å.", "The defect's own relaxation in DD-RSH-CAM gained 0.01 eV at +2, 0.00 eV at +1, 0.00 eV at 0, 0.01 eV at −1 and 0.09 eV at −2.", "At a charge of +1 the defect can capture an electron from the conduction-band bottom, which frees 0.84 eV. The atoms then move, by 3.9 amu^½ Å in mass-weighted distance, and give 0.31 eV to phonons, so the emission peaks at 0.54 eV. By the forces that set off that motion, the phonons' mean energy is 34 meV, and so the Huang–Rhys factor is 8.9. That makes the band 0.24 eV wide at half its height in the cold, and 0.32 eV at 300 K. The two states' parabolas cross 0.23 eV up, which is the classical barrier to capture without light. Any error in DD-RSH-CAM's gap passes into these energies. Stiff modes rule the phonons' mean energy, so the Huang–Rhys factor is a lower bound. This hybrid's light, as it's calculated here, wasn't checked against measurement.", "Each layer's mean position in its plane was held, since in a supercell one defect can make whole layers slide, as it couldn't in a large crystal. That near the valence-band top, and at so high a charge, (+2/+1) may not lie in the gap at all, given the error of the correction for the cell's size. That near the conduction-band bottom, and at so high a charge, (0/−2) may not lie in the gap at all, given the error of the correction for the cell's size.", "The charge +1 is stable by only 0.02 eV, which is within this method's error, so it may not be stable at all."]}, "run_times": ["HSE06 single point, with a search for lower states, in our DFT code (54 atoms): 1,446 s on 8 vCPUs (Intel Xeon).", "HSE06 relaxation, with a search for lower states, in our DFT code, 6 runs (54 to 55 atoms): 559 to 3,159 s each on 8 vCPUs (AMD EPYC, Intel Xeon).", "HSE06 band edges of the host in our DFT code, 2 runs (6 atoms): 13 to 50 s each on 16 vCPUs (Intel Xeon).", "HSE06 relaxation of the host's own cell in our DFT code (6 atoms): 12 s on 8 vCPUs (AMD EPYC).", "DD-RSH-CAM single point, with a search for lower states, in our DFT code, 2 runs (54 to 55 atoms): 274 to 1,858 s each on 8 vCPUs (AMD EPYC, Intel Xeon).", "DD-RSH-CAM relaxation, with a search for lower states, in our DFT code, 6 runs (54 to 55 atoms): 941 to 2,548 s each on 8 vCPUs (AMD EPYC, Intel Xeon).", "DD-RSH-CAM band edges of the host in our DFT code, 2 runs (6 atoms): 21 to 59 s each on 16 vCPUs (Intel Xeon).", "DD-RSH-CAM relaxation of the host's own cell in our DFT code (6 atoms): 12 s on 8 vCPUs (AMD EPYC).", "HSE06 single point, with a search for lower states, in our DFT code (55 atoms): 23 s on one H100.", "HSE06 single point of a reference in our DFT code (4 atoms): 16 s on 8 vCPUs (AMD EPYC).", "r²SCAN+rVV10 single point, with a search for lower states, in our DFT code, 3 runs (54 to 55 atoms): 139 to 196 s each on 8 vCPUs (AMD EPYC, Intel Xeon).", "r²SCAN+rVV10 single point of a reference in our DFT code (4 atoms): 10 s on 8 vCPUs (Intel Xeon).", "G₀W₀ of the host in our DFT code (6 atoms): 19 s on 16 vCPUs (AMD EPYC).", "G₀W₀ of a doped supercell in our DFT code, 2 runs (55 atoms): 302 to 307 s each on 16 vCPUs (Intel Xeon)."]}